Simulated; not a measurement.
{"formula": "Pd3AuB", "space_group": "Amm2", "property": "relaxed structure and formation energy", "method": {"name": "r²SCAN", "program": "dft", "known_error": "On alloys and other crystals with few anions or none in our tests, it missed measured formation enthalpies by 0.05 eV per atom and volumes by 1.5% on average. Its competing phases and elements may have used any of our builds. Put on one zero, their energies agreed within 0.13 meV per atom in nine of ten, but about one magnetic run in fifty ended in another state."}, "notes": ["A learned potential took the relaxation's first steps, and DFT finished it. No distortion of lower symmetry was looked for, except any that an order of spins or orbitals brings, so the crystal may be unstable against one.", "The values with spin–orbit coupling rest on a further run, with no atom moved. All the others leave it out.", "The hull is built from a list of measured and predicted phases of these elements, in the same method. Most of those were relaxed by a learned potential and then loosely by DFT, which in a few left the potential's cell as it was.", "In our tests the cohesive energies of 22 transition metals missed by 0.4 eV per atom on average, and a compound carries its elements' errors in proportion.", "The states at the Fermi level are averaged over about 0.1 eV.", "A label such as Pd1 counts that element's sites, in the structure's order.", "The formation energy is relative to fcc Pd (ferromagnetic in r²SCAN, unlike the real metal; the moments lower that metal by about 10 meV per Pd atom), fcc Au and α-rhombohedral B.", "Our list of phases has no other structure of this formula, so none was compared."], "structure": {"cell": {"a": 3.104, "b": 5.723, "c": 7.983}, "sites": [["Pd", "2a", 0, 0, 0], ["Pd", "4e", 0.5, 0.2527, 0.2362], ["Au", "2a", 0, 0, 0.471], ["B", "2a", 0, 0, 0.748]], "relaxed_in": "r²SCAN", "before_relaxation": {"source": "a calculated one from the Alexandria database", "space_group": "Amm2", "cell": {"a": 3.101, "b": 5.729, "c": 8.209}, "sites": [["Pd", "2a", 0, 0, 0], ["Pd", "4e", 0.5, 0.2497, 0.2407], ["Au", "2a", 0, 0, 0.4794], ["B", "2a", 0, 0, 0.7514]]}}, "values": {"formation_energy_eV_per_atom": -0.166, "energy_above_hull_meV_per_atom": 59, "cohesive_energy_eV_per_atom": 4.55, "band_gap_eV": 0.0, "states_at_fermi_level_per_eV_per_atom": 0.33, "unenhanced_sommerfeld_coefficient_mJ_per_K2_per_mol_of_atoms": 0.78, "density_g_per_cm3": 12.34, "volume_Å3_per_atom": 14.18, "magnetic_order": "none", "formation_energy_with_spin_orbit_eV_per_atom": -0.166, "band_gap_with_spin_orbit_eV": 0.0, "states_at_fermi_level_with_spin_orbit_per_eV_per_atom": 0.34, "dimensions_of_bonding": 3, "is_polar": true, "nearest_neighbours_Å": {"Pd–B": 2.01, "Au–B": 2.21}, "neighbours": {"Pd1": "1 B at 2.01 Å, 8 Pd (4 at 2.84 and 4 at 2.97 Å) and 2 Au at 2.87 Å", "Pd2": "2 B at 2.10 Å (95° apart), 6 Pd at 2.83 to 2.97 Å and 4 Au (2 at 2.83 and 2 at 2.98 Å)", "Au": "1 B at 2.21 Å and 10 Pd (4 at 2.83, 2 at 2.87 and 4 at 2.98 Å)", "B": "5 Pd (1 at 2.01 and 4 at 2.10 Å) and 1 Au at 2.21 Å [BPd₅Au octahedron, angles 85 to 95°]"}, "shortest_distances_of_other_pairs_Å": {"Au–Au": 3.1}, "lowest_mixture_of_other_formulas": [{"formula": "Pd2B", "space_group": "Pnnm", "share_of_atoms": 0.485, "formation_energy_eV_per_atom": -0.277, "structure_is_from": "the Materials Project"}, {"formula": "Pd6Au2B", "space_group": "C2/m", "share_of_atoms": 0.346, "formation_energy_eV_per_atom": -0.213, "structure_is_from": "our own calculations"}, {"formula": "Pd3Au8", "space_group": "C2/m", "share_of_atoms": 0.169, "formation_energy_eV_per_atom": -0.099, "structure_is_from": "Alexandria"}], "energy_above_that_mixture_meV_per_atom": 59}, "notes_on_the_results": {"notes": ["No lower state came from starting with parallel spins."]}, "run_times": {"relaxation_and_ground_state": ["The learned potential PET-MAD, first guess at the structure, which DFT may not use (5 atoms): 12 s on 4 vCPUs (AMD EPYC).", "r²SCAN single point, 5 runs (5 atoms): from 11 s (432 k-points, light settings) to 33 s (432 k-points, spin-polarised, light settings) on 4 vCPUs, summing to 1.7 min.", "r²SCAN relaxation (5 atoms, 540 k-points, 7 steps): 20 s on 4 vCPUs (AMD EPYC).", "r²SCAN single point with band energies (5 atoms, 640 k-points, bands at 464 k-points): 45 s on 4 vCPUs (Intel Xeon).", "r²SCAN single point with density of states (5 atoms, 250 k-points, 2,000-point k-mesh for the density of states): 31 s on 4 vCPUs (Intel Xeon).", "r²SCAN+SOC single point with density of states (5 atoms, 250 k-points, 2,000-point k-mesh for the density of states): 26 s on 16 vCPUs (Intel Xeon).", "Together these used 21 vCPU-minutes."]}}